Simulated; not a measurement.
{"formula": "Sc2CrAlC", "space_group": "P4/mmm", "property": "altermagnetism and spin splitting", "method": {"name": "r²SCAN", "program": "dft", "known_error": "Its classing of a given order agreed with a second analysis for all 137 antiferromagnets in our tests, so it is as sure as the calculated order and structure."}, "notes": ["The remaining notes are on the crystal's structure and ground state.", "r²SCAN puts the magnetic metals Cr, Fe and Co too low in energy beside many of their compounds, so one that has been made can seem unstable, most of all where that element is among its competing phases.", "r²SCAN can give a metal moments that are too large, or that the real one lacks, and can choose the wrong order."], "structure": {"cell": {"a": 4.504, "c": 3.975}, "sites": [["Sc", "2e", 0, 0.5, 0.5], ["Cr", "1a", 0, 0, 0], ["Al", "1c", 0.5, 0.5, 0], ["C", "1b", 0, 0, 0.5]], "relaxed_in": "r²SCAN", "starting_structure": "a calculated one from the Alexandria database"}, "values": {"is_altermagnet": false, "largest_spin_moment_within_a_sphere_μB": 2.19}, "ground_state": {"method": "r²SCAN", "program": "dft", "energy_above_hull_meV_per_atom": 72, "magnetic_order": "antiferromagnetic"}, "notes_on_the_results": {"notes": ["In the calculated order, spins are opposed in all of the Cr–Cr pairs at 3.97 Å and in all at 4.50 Å. The real crystal's pattern can be another.", "It isn't an altermagnet, since a translation takes one spin's atoms to the other's, which makes the two spins' bands the same at every k-point. None of the orders that were searched is one."]}}